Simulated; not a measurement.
{"formula": "GdBiF6", "space_group": "Amm2", "property": "refractive index and optical absorption", "method": {"name": "r²SCAN by independent particles, moved to HSE06's gap, without excitons, local fields, phonons or spin–orbit coupling", "program": "dft", "known_error": "We have no test on magnets, and in our tests on 54 other crystals with direct gaps over 1.2 eV, it missed the refractive index measured below the gap by 3% on average."}, "notes": ["In a magnet one shift for all transitions is crude, and those within an ion's own shell, which colour many such crystals, are missing. If p, d or f levels of Bi form a band edge, spin–orbit coupling mixes them, which can brighten a weak or forbidden transition, though not one that parity forbids, and can shrink the spread between polarisations. r²SCAN misplaces the f levels of Gd, so the transitions from or to them are unreliable.", "Spin–orbit coupling, which is left out, narrows the band gap by an estimated 0.80 eV, and may move the onsets by as much.", "The onsets share the error of HSE06's gap. In our tests on 56 compounds of Tl, Pb or Bi, HSE06 without spin–orbit coupling missed the measured gap by 0.5 eV on average, and was usually too wide.", "Coordinates of k are in the reciprocal axes of the conventional cell.", "The remaining notes are on the crystal's structure and ground state.", "Without spin–orbit coupling, the gap in r²SCAN of a compound of Pb, Bi or Po can be far wider than the real one, as it is in PbTe and Bi₂Te₃.", "With spin–orbit coupling a gap in r²SCAN is usually too narrow, so it needn't be nearer the real one than the gap without.", "r²SCAN can choose the wrong magnetic order, or give one to a crystal that really has none."], "caution": "The crystal's structure or ground state is in some doubt; see the notes after the results.", "values": {"refractive_index_at_long_wavelengths": 1.73, "electronic_permittivity": 3.01, "refractive_index_at_589_nm": 1.75, "refractive_index_at_589_nm_by_polarisation": {"along a": 1.76, "along b": 1.77, "along c": 1.73}, "birefringence_at_long_wavelengths": 0.042, "birefringence_at_589_nm": 0.042, "abbe_number": 55, "onset_of_direct_absorption_at_1_per_μm_eV": 6.56, "onset_above_band_gap_eV": 0.19, "onset_of_direct_absorption_at_10_per_μm_eV": 7.03, "direct_absorption_at_589_nm_per_μm": 0, "efficiency_of_an_ideal_solar_cell_0.5_μm_thick_by_direct_absorption_percent": 0.0}, "structure": {"cell": {"a": 7.125, "b": 3.736, "c": 7.821}, "sites": [["Gd", "2a", 0, 0, 0], ["Bi", "2b", 0.5, 0, 0.5054], ["F", "2a", 0, 0, 0.2988], ["F", "2b", 0.5, 0, 0.215], ["F", "4c", 0.1765, 0, 0.5939], ["F", "4c", 0.3157, 0, 0.9122]], "relaxed_in": "r²SCAN", "starting_structure": "a calculated one, made by putting other elements into a structure from the Materials Project or the Crystallography Open Database and relaxing it with the learned potential PET-OMat"}, "ground_state": {"method": "r²SCAN", "program": "dft", "energy_above_hull_meV_per_atom": 22, "magnetic_order": "ferromagnetic", "kind_of_order_is_decided_in_this_method": false}, "notes_on_the_results": {"notes": ["Every transition is moved up by 1.14 eV, which makes the least direct gap 6.53 eV, as in HSE06. The band gap in HSE06 is 6.37 eV, and without phonons nothing is absorbed between the two.", "The transition across r²SCAN's least direct gap, at the zone-boundary point k = (0.5, 0, 1), is weak: its Kane energy 2|p|²/m is 0.59 eV, as a mean over polarisations (0.00 along a, 0.00 along b and 1.8 along c). The first transition at that point whose mean Kane energy is 1 eV or more lies 0.22 eV higher.", "Some polarisation reaches 1 per μm at 6.55 eV, and at 6.71 eV all of them do, a spread of 0.16 eV. By axis, it is first reached at 6.55 eV along a, 6.71 eV along b and 6.55 eV along c.", "Up to 14 eV, the mean ε₂, smoothed by 0.1 eV, has peaks of 4.0 at 7.9 eV, 3.9 at 9.0 eV and 3.2 at 12.0 eV.", "The remaining notes are on the crystal's structure and ground state.", "The magnetic order is undecided, since the lowest states are too close to rank with confidence."]}, "run_times": {"this_property": ["HSE06 single point with band energies (8 atoms, 75 k-points, bands at 8 k-points, spin-polarised): 27 s on 16 vCPUs (Intel Xeon).", "r²SCAN single point with independent-particle optics (8 atoms, 384 k-points, 192-point k-mesh for the optics, 77 bands, k·p interpolation between the k-points, spin-polarised): 1.8 min on 4 vCPUs (AMD EPYC).", "r²SCAN single point with independent-particle optics (8 atoms, 384 k-points, 1 k-point for the optics, 28 empty bands, spin-polarised): 1.7 min on 4 vCPUs (AMD EPYC).", "Together these used 21 vCPU-minutes."]}}